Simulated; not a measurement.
{"subject": "SiGe with Mg on 3.12% of the Ge sites (7.3×10²⁰ cm⁻³)", "series": ["Dopants on 3.12% of the Ge sites of SiGe (7.3×10²⁰ cm⁻³)", "Mg on Ge in SiGe"], "host": {"name": "SiGe", "space_group": "F-43m", "conventional_vectors_ang": {"a": [5.547, 0.0, 0.0], "b": [0.0, 5.547, 0.0], "c": [0.0, 0.0, 5.547]}, "about": "Its lattice was relaxed beforehand in our DFT code, with r²SCAN. It's an ordered model of an alloy whose real crystals are usually disordered.", "conduction_edge_at": "0.83 of the way from Γ to X", "valence_edge_at": "Γ"}, "cell": {"about": "One neutral dopant in a periodic cell with the undoped lattice, so the dopants form an ordered array, all of them substitutional, with no pairs, clusters or compensating defects. It doesn't show whether so much can be dissolved, or how much of it would be active in a real sample. In particular, one neutral dopant can't form a negative DX centre by taking another's electron.", "formula": "Ge31Si32Mg", "nearest_dopants_apart_ang": 11.1, "vectors_ang": [[11.094, 0.0, 0.0], [0.0, 11.094, 0.0], [0.0, 0.0, 11.094]]}, "structure": {"method": "r²SCAN in VASP 6.6.1 (our patched build), on a k-mesh of 3×3×3, through Γ, with our own optimiser. PBEsol first relaxed 6 starts with no symmetry in a cell of 64 atoms: the dopant on its site, with its neighbours moved out or in, with a bond broken in either of two ways, and shaken. r²SCAN then relaxed the lowest few there, each with the symmetry that it nearly had, and the best once more with no symmetry and a bond stretched. A form with less symmetry is taken only if it's lower by about 0.03 eV. In r²SCAN, a dopant whose valence differs from the replaced atom's began with a moment, and unless one is given lost it, or was lower without it. A hybrid's own relaxation, which wasn't run, might trap a carrier that this leaves free.", "site": "Ge site, beside 4 Si", "point_group": "-43m", "keeps_the_site's_symmetry": true, "dopant's_move_ang": 0.0, "bonds_ang": ["Si 2.530", "Si 2.530", "Si 2.530", "Si 2.530"], "the_replaced_atom's_bonds_ang": ["Si 2.402", "Si 2.402", "Si 2.402", "Si 2.402"], "atoms_near_the_dopant_ang": ["Mg 0.000 0.000 0.000", "Si -1.461 -1.461 1.461", "Si -1.461 1.461 -1.461", "Si 1.461 -1.461 -1.461", "Si 1.461 1.461 1.461", "Ge 0.007 2.789 2.789", "Ge -0.007 2.789 -2.789", "Ge -0.007 -2.789 2.789", "Ge 0.007 -2.789 -2.789", "Ge 2.789 0.007 2.789", "Ge 2.789 -0.007 -2.789", "Ge 2.789 2.789 0.007", "Ge 2.789 -2.789 -0.007", "Ge -2.789 -0.007 2.789", "Ge -2.789 0.007 -2.789", "Ge -2.789 2.789 -0.007", "Ge -2.789 -2.789 0.007"]}, "lattice_strain": {"method": "r²SCAN in VASP 6.6.1 (our patched build): the doped cell's stress, less the undoped cell's and corrected for the plane waves' cutoff and the forces left on its atoms, over the host's stiffness. This is the strain that would free the cell, to first order, averaged over the dopant's orientations. It includes the free carriers' own effect. The bands below are at the undoped lattice, and the gap's further change is the undoped host's under this strain, in r²SCAN.", "known_error": "Against measured lattices, for 17 dopants in Si, Ge, diamond, GaAs, GaSb and two oxides, the median error in the strain over the dopants' density was 0.25 Å³, or 9%, with every sign right, which passed our check. In those oxides, Nb's in SrTiO₃ was 1% too large, and Sn's in In₂O₃ 37% too small. It has no layered host.", "mean_linear_strain_percent": 0.26, "linear_strain_over_the_dopants'_density_ang3": 3.55, "gap's_further_change_eV": 0.012}, "bands": {"method": "Each method is a self-consistent run in VASP 6.6.1 (our patched build) on the structure above, with a Gaussian smearing of 0.08 eV and no spin–orbit coupling. Our own script unfolds its orbitals by projecting them on the host's Bloch states. A doped cell's band edge is where most of the weight of the host's edge state has gone, so the dopant's own states may lie in the gap beyond it. Where the dopant splits degenerate states, an edge or valley is the mean of those that fold onto one k-point of the cell. Changes are from the same cell with no dopant, and an edge's own shift is against the mean potential at the cores of the host's atoms beyond the dopant's neighbours. A share on an atom is that of the weight within all the atoms' spheres. Carriers count as free where over half of their orbital (or 35%, if that gives a whole number of them) lies on the host's few states nearest the edge, or nearly all on its nearest dozen, and the edge itself holds some. Two filled orbitals that share one such state evenly count as one. The plane waves reach 330 eV, with the PAW files Ge_GW, Mg_GW and Si_GW. Levels are from the doped cell's valence edge, and their ranges are over the k-points that were run. The dopant's own are the states with over a quarter of their weight on it, within the energies that were looked at. For these levels, an edge that isn't well defined is taken as the undoped cell's, aligned by the potential at the cores, or, in a cell with no free carriers or partly filled band, as its lowest empty level, if that is higher.", "known_error": "Which of a dopant's carriers are bound, and its own levels, weren't checked against measurements, and one dopant in a cell can't be a mixture of charge states. Mo on 6.25% of In₂O₃'s In sites has no free electrons here in HSE06, though measured Mo-doped films have 2 to 5×10²⁰ cm⁻³. In our tests on F in ZnO and Al in Si, a cutoff of 620 eV with finer grids moved the meta-GGAs' change of gap, Fermi level and mass by at most 1%. For Al in 54 atoms of Si, a finer k-mesh moved HSE06's by 3%, 1% and under 1%. The array's shape matters. For 147 dopants in two shapes of cell, scaled to one concentration, r²SCAN's change of gap differed by a median of 0.012 eV (28% of it), and for one in ten by over 0.04 eV, or more than its own size.", "HSE06, a screened hybrid": {"k_mesh": "2×2×2, shifted off Γ", "spin": "It was started with a moment, and the array's moments are all parallel. An edge's level is the two spins' mean.", "outcome": "The dopant mixes so strongly with the host's valence band that its holes are neither clearly free nor clearly bound, so they are given no number, Fermi level or mass.", "moment_bohr_magnetons": {"in_the_dopant's_sphere": 0.05, "in_its_neighbours'": 0.39}, "undoped_gap_eV": 1.091, "conduction_edge": {"shift_eV": 0.062, "weight_kept_percent": 97, "on_the_dopant_percent": 0.4, "minority_spin_over_majority_eV": 0.017}, "valence_edge": {"note": "It isn't well defined, since the dopant spreads its weight over levels that lie well apart.", "split_in_the_minority_spin_between": [{"shift_eV": -0.429, "weight_percent": 41}, {"shift_eV": 0.556, "weight_percent": 57}]}, "gap_between_the_cell's_filled_and_empty_bands_at_the_k_points_run_eV": -0.326, "next_valleys": [{"band": "conduction", "at": "L", "from_the_edge_when_undoped_eV": 0.427, "change_eV": 0.021}], "impurity_bands_in_the_gap": [{"spin": "minority", "range_at_its_few_k_points_eV": [0.23, 0.56], "on_the_dopant_percent": 5, "on_its_neighbours_percent": 30, "can_hold_electrons": 2}], "energies_looked_at_eV": [-1.1, 2.8], "notes": ["The cell's own gap is negative, as its filled and empty bands overlap.", "Its k-mesh is too coarse to give a wide band's mean level or filling, and may part one such band into several entries."]}, "r²SCAN, a meta-GGA": {"k_mesh": "6×6×6, shifted off Γ", "spin": "It was started with a moment, and the array's moments are all parallel. An edge's level is the two spins' mean.", "outcome": "The dopant mixes so strongly with the host's valence band that its holes are neither clearly free nor clearly bound, so they are given no number, Fermi level or mass.", "moment_bohr_magnetons": {"cell": 1.16, "in_the_dopant's_sphere": 0.03, "in_its_neighbours'": 0.22}, "undoped_gap_eV": 0.774, "conduction_edge": {"shift_eV": 0.071, "weight_kept_percent": 96, "on_the_dopant_percent": 0.3, "minority_spin_over_majority_eV": 0.013}, "valence_edge": {"note": "It isn't well defined, since the dopant spreads its weight over levels that lie well apart.", "split_in_the_minority_spin_between": [{"shift_eV": -0.488, "weight_percent": 31}, {"shift_eV": 0.361, "weight_percent": 67}]}, "next_valleys": [{"band": "conduction", "at": "L", "from_the_edge_when_undoped_eV": 0.421, "change_eV": 0.017}], "impurity_bands_in_the_gap": [{"spin": "minority", "mean_eV": 0.11, "range_eV": [-0.03, 0.36], "filled_percent": 23, "on_the_dopant_percent": 5, "on_its_neighbours_percent": 29, "can_hold_electrons": 2}], "energies_looked_at_eV": [-1.0, 2.0]}, "TASK, a meta-GGA made for band gaps": {"k_mesh": "6×6×6, shifted off Γ", "spin": "It was started with a moment, and the array's moments are all parallel. An edge's level is the two spins' mean.", "outcome": "The dopant mixes so strongly with the host's valence band that its holes are neither clearly free nor clearly bound, so they are given no number, Fermi level or mass.", "moment_bohr_magnetons": {"cell": 1.18, "in_the_dopant's_sphere": 0.04, "in_its_neighbours'": 0.25}, "undoped_gap_eV": 1.105, "conduction_edge": {"shift_eV": 0.074, "weight_kept_percent": 96, "on_the_dopant_percent": 0.3, "minority_spin_over_majority_eV": 0.018}, "valence_edge": {"note": "It isn't well defined, since the dopant spreads its weight over levels that lie well apart.", "split_in_the_minority_spin_between": [{"shift_eV": -0.55, "weight_percent": 29}, {"shift_eV": 0.393, "weight_percent": 68}]}, "next_valleys": [{"band": "conduction", "at": "L", "from_the_edge_when_undoped_eV": 0.541, "change_eV": 0.019}], "impurity_bands_in_the_gap": [{"spin": "minority", "mean_eV": 0.11, "range_eV": [-0.03, 0.39], "filled_percent": 23, "on_the_dopant_percent": 4, "on_its_neighbours_percent": 29, "can_hold_electrons": 2}], "energies_looked_at_eV": [-1.1, 2.4]}, "LAK, a meta-GGA made for gaps and bonding": {"k_mesh": "6×6×6, shifted off Γ", "spin": "It was started with a moment, and the array's moments are all parallel. An edge's level is the two spins' mean.", "outcome": "The dopant mixes so strongly with the host's valence band that its holes are neither clearly free nor clearly bound, so they are given no number, Fermi level or mass.", "moment_bohr_magnetons": {"cell": 1.54, "in_the_dopant's_sphere": 0.05, "in_its_neighbours'": 0.31}, "undoped_gap_eV": 1.112, "conduction_edge": {"shift_eV": 0.071, "weight_kept_percent": 96, "on_the_dopant_percent": 0.3, "minority_spin_over_majority_eV": 0.018}, "valence_edge": {"note": "It isn't well defined, since the dopant spreads its weight over levels that lie well apart.", "split_in_the_minority_spin_between": [{"shift_eV": -0.454, "weight_percent": 34}, {"shift_eV": 0.405, "weight_percent": 63}]}, "next_valleys": [{"band": "conduction", "at": "L", "from_the_edge_when_undoped_eV": 0.451, "change_eV": 0.019}], "impurity_bands_in_the_gap": [{"spin": "minority", "mean_eV": 0.17, "range_eV": [0.05, 0.4], "filled_percent": 14, "on_the_dopant_percent": 5, "on_its_neighbours_percent": 31, "can_hold_electrons": 2}], "energies_looked_at_eV": [-1.0, 2.3]}}, "run_times": ["PBEsol relaxation of a doped cell in VASP, 6 runs (64 atoms): 207 to 317 s each on 8 vCPUs (AMD EPYC, Intel Xeon).", "r²SCAN relaxation of a doped cell in VASP (64 atoms): 349 s on 16 vCPUs (AMD EPYC).", "r²SCAN relaxation of a doped cell in VASP (64 atoms): 933 s on 32 vCPUs (AMD EPYC).", "r²SCAN stress of the doped cell in VASP (64 atoms): 1,158 s on 16 vCPUs (Intel Xeon).", "r²SCAN stress of the undoped cell in VASP (64 atoms): 574 s on 16 vCPUs (AMD EPYC).", "r²SCAN bands of the doped cell in VASP (64 atoms): 814 s on 32 vCPUs (AMD EPYC).", "r²SCAN bands of the undoped cell in VASP (64 atoms): 525 s on 16 vCPUs (AMD EPYC).", "r²SCAN bands of the undoped cell with carriers in a uniform background in VASP (64 atoms): 439 s on 16 vCPUs (AMD EPYC).", "TASK bands of the doped cell in VASP (64 atoms): 598 s on 32 vCPUs (AMD EPYC).", "TASK bands of the undoped cell in VASP (64 atoms): 592 s on 16 vCPUs (AMD EPYC).", "TASK bands of the undoped cell with carriers in a uniform background in VASP (64 atoms): 456 s on 16 vCPUs (AMD EPYC).", "LAK bands of the doped cell in VASP (64 atoms): 635 s on 32 vCPUs (Intel Xeon).", "LAK bands of the undoped cell in VASP (64 atoms): 486 s on 16 vCPUs (Intel Xeon).", "LAK bands of the undoped cell with carriers in a uniform background in VASP (64 atoms): 550 s on 16 vCPUs (AMD EPYC).", "HSE06 bands of the doped cell in VASP (64 atoms): 2,249 s on 32 vCPUs (AMD EPYC).", "HSE06 bands of the undoped cell in VASP (64 atoms): 1,077 s on 32 vCPUs (AMD EPYC).", "HSE06 bands of the undoped cell with carriers in a uniform background in VASP (64 atoms): 1,308 s on 32 vCPUs (Intel Xeon)."]}